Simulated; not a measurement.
{"material": "amorphous Nb₂₆Pb₁₆Te₅₈ oxide", "nominal_atomic_percent": {"Nb": 8.75, "O": 66.33, "Pb": 5.39, "Te": 19.53}, "how_its_cells_were_made": "The learned potential PET-MAD-S 1.6 cooled 6 melts of about 99 atoms (starting temperature 3200 to 3500 K) at 70 to 78 K/ps, with its pressure corrected to DFT's, to 45% of their starting temperature, and then to 300 K in a few ps. VASP, in r²SCAN+rVV10 without spin, then relaxed each glass's atoms and volume at 0 K. Springs kept the hot anions from pairing. So fast a quench leaves more disorder than a real glass has, and the composition may really crystallise or unmix.", "cell": "Number 5 of 6. One cell's values scatter about the glass's.", "atoms_in_the_cell": {"Nb": 10, "O": 68, "Pb": 5, "Te": 19}, "structure": {"method": "A learned potential's quench, last relaxed in r²SCAN+rVV10 by our DFT code.", "cubic_cell_side_angstrom": 11.759, "positions_angstrom": {"Nb": [[10.74, 11.06, 1.17], [11.31, 10.29, 4.67], [7.3, 4.79, 3.53], [9.2, 3.53, 0.92], [6.77, 1.53, 6.17], [5.31, 7.09, 3.25], [1.07, 9.85, 10.09], [10.69, 5.85, 2.56], [6.12, 9.84, 0.95], [0.76, 3.98, 11.21]], "O": [[2.78, 10.04, 10.41], [5.51, 8.83, 10.89], [10.18, 7.88, 2.03], [4.34, 10.9, 1.07], [0.33, 1.9, 7.49], [9.35, 5.61, 0.78], [0.62, 6.74, 6.55], [10.74, 4.03, 2.27], [10.69, 10.29, 6.69], [11.02, 1.0, 1.38], [4.28, 2.55, 9.89], [8.1, 5.93, 9.92], [9.08, 5.75, 3.59], [3.43, 2.71, 2.79], [2.05, 2.41, 5.33], [0.31, 10.24, 0.08], [0.74, 9.06, 5.49], [8.39, 8.0, 8.18], [2.18, 0.81, 0.95], [8.41, 3.25, 2.7], [5.51, 8.61, 4.51], [0.24, 6.19, 3.83], [9.21, 10.6, 2.31], [3.72, 10.08, 6.01], [6.45, 11.66, 6.82], [9.79, 9.27, 4.44], [0.62, 11.66, 9.37], [3.4, 7.32, 6.61], [3.83, 6.14, 3.1], [7.82, 8.93, 0.91], [2.2, 3.65, 7.88], [3.38, 9.53, 3.28], [7.38, 4.27, 0.21], [6.41, 10.4, 2.68], [5.4, 6.03, 11.3], [8.4, 0.94, 5.11], [10.7, 9.22, 9.49], [6.61, 1.52, 9.72], [5.84, 8.59, 7.36], [10.22, 3.04, 5.4], [1.07, 7.87, 10.67], [6.6, 11.34, 11.57], [8.4, 10.82, 8.82], [1.22, 9.16, 8.17], [0.24, 5.93, 0.77], [8.19, 2.63, 7.52], [11.13, 0.46, 4.89], [2.48, 4.86, 10.48], [11.69, 5.47, 9.95], [1.04, 2.45, 10.14], [9.55, 11.0, 11.27], [10.69, 3.46, 11.44], [4.5, 4.9, 8.4], [5.18, 8.17, 1.61], [5.91, 3.73, 2.83], [0.03, 10.43, 2.84], [8.52, 1.93, 0.35], [2.55, 0.16, 3.31], [6.19, 5.94, 4.59], [3.8, 7.22, 9.42], [7.62, 3.76, 5.28], [6.79, 6.19, 2.2], [7.4, 5.43, 7.29], [5.46, 2.59, 7.27], [1.6, 3.47, 0.99], [5.71, 1.61, 4.71], [2.26, 5.02, 5.43], [5.32, 1.88, 0.53]], "Pb": [[7.93, 9.86, 6.69], [4.32, 3.96, 1.0], [4.18, 3.57, 4.84], [8.98, 1.25, 9.9], [6.74, 1.43, 2.3]], "Te": [[11.45, 8.58, 7.22], [1.01, 3.53, 6.36], [7.0, 6.8, 8.54], [3.99, 8.86, 7.51], [9.85, 1.69, 4.17], [2.75, 5.54, 8.71], [11.27, 6.91, 11.07], [4.21, 7.53, 11.28], [8.95, 9.57, 10.1], [8.69, 8.81, 2.74], [8.86, 4.15, 6.65], [1.78, 1.87, 2.5], [2.59, 10.72, 1.77], [4.7, 10.32, 4.37], [1.64, 1.35, 8.72], [1.8, 6.83, 5.09], [5.2, 0.76, 10.79], [5.69, 3.39, 8.97], [7.51, 6.17, 0.08]]}}, "density": {"method": "The volume that VASP's r²SCAN+rVV10 gave after the learned potential's quench.", "known_error": "It was 4% from the measured density (root mean square) in 45 oxide glasses and dense films.", "g_per_cm3": 5.59}, "thermal_conductivity": {"method": "Calculated by the harmonic theory of Allen and Feldman, in r²SCAN+rVV10 without spin, by our plane-wave PAW DFT code. That relaxed the cell's atoms again at its volume, to 0.003 eV/Å, and found its force constants by perturbation theory, at 500 eV and Γ. They were interpolated to 4×4×4 wavevectors, with the long-ranged forces of the Born charges. A mode's diffusivity sums its couplings to the others by the heat flux, and we gave that sum's delta function a Gaussian's standard deviation of 0.93 meV, which is four spacings of the lower half of the modes. The modes have Bose–Einstein statistics, and the structure is frozen at every temperature. Anharmonicity, the long free paths of sound waves, any electrons' heat and a film's interfaces are left out.", "known_error": "It usually reads low, and it failed its check on films. For about 55 bulk oxide glasses at room temperature, it gave a median 0.8 of the measured value, and 0.65 to 1.1 for eight in ten. About a quarter of those were measured as diffusivities, which we multiplied by our own heat capacities. For 19 oxide and nitride films the median was 0.8 too, but that range was 0.5 to 1.6, and it predicted the changes between one laboratory's films no better than assuming none. In–Zn and In–Ga–Zn oxides read 0.45 to 0.75, and no oxide of Hf or Zr could be checked. Other temperatures are nearly unchecked, and the cold values can be much lower still, as Si₃N₄'s was at 100 K.", "at_300_k_w_per_m_k": 0.512, "along_x_y_and_z_at_300_k_w_per_m_k": [0.465, 0.519, 0.552], "by_temperature_w_per_m_k": {"100 K": 0.287, "150 K": 0.375, "200 K": 0.436, "250 K": 0.48, "300 K": 0.512, "400 K": 0.552, "500 K": 0.575, "600 K": 0.589}}, "dielectric_response": {"method": "Perturbation theory in r²SCAN+rVV10 by our DFT code, on a shifted 2×2×2 mesh, with the ions' part from the harmonic modes at Γ. One soft mode can dominate that part in a cell.", "known_error": "These weren't themselves checked against measurements. In 356 oxide cells both constants were a median 2% above those of a method in VASP, whose static constant erred by about 25% against measured oxides. That one was 1.6 to 1.8 times too high for five of nine films with much La or Zr, and only 0.4 to 0.6 of the four highest measured constants, those of Nb₂O₅, SrTa₂O₆, LaLuO₃ and a bismuth borate.", "electronic_dielectric_constant": 4.48, "static_dielectric_constant": 25.0, "mean_born_charges_e": {"Nb": 5.91, "O": -2.31, "Pb": 3.3, "Te": 4.29}}, "run_times": ["r²SCAN+rVV10 relaxation, perturbation theory with a field and Allen–Feldman sums in our DFT code (102 atoms): 881 s on 16 vCPUs (AMD EPYC)."]}